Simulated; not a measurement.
{"step": "SiCl4* → SiCl3* + Cl*", "covered_by": "Si*, 25 in the cell, or 15.8 a nm²", "face": "PtSi(011)", "about": "Part of a network of reactions for the thermal atomic layer deposition of PtSi on itself. The slab was cut from the crystal at rev-vdW-DF2's lattice (a = 5.657, b = 3.626, c = 5.967 Å), and is 8.2 Å thick, with its lowest 50% of atoms held and Si outermost. In rev-vdW-DF2 it had the lowest surface energy of 37 endings of 9 low-index faces that aren't polar, each in its smallest cell, at chemical potentials midway between those of the film's equilibria with its two neighbouring solids. In rev-vdW-DF2's tests of this slab with Cl, CO and an adatom, a finer k-mesh than the energies' moved an energy of adsorption by up to 0.02 eV (1.4%), and more held layers by 0.11 eV (9.7%), where the percentages are of those energies' mean size.", "method": "Plane-wave PAW DFT in our DFT code. rev-vdW-DF2 made the structures and vibrations, from starts that learned potentials proposed, and r²SCAN+rVV10, optB88-vdW and RPBE are single points on those structures. optB88-vdW is close kin to rev-vdW-DF2, so their agreement shows little. RPBE has no dispersion, so it binds large fragments too weakly, to the slab and to each other. A star marks what is adsorbed. Energies are electronic, with no zero-point energy unless they say so. PET-MAD ran with D3 dispersion. The slab is Pt48Si48, with its lowest 48 atoms held, in a cell of 1.58 nm² by 30 Å, with a dipole correction. Its k-mesh is 2×2 shifted for structures and 2×2 shifted for energies, which are extrapolated from a Gaussian smearing of 0.2 eV. Each energy had a search for lower electronic states. rev-vdW-DF2's also tested for a magnet, and the other methods have spin only where it found one. In a bond or a structure the slab's atoms are marked (s) and the layer's (l), and z is from the slab's highest atom under the layer alone. Atoms count as bonded within 1.22 times the sum of their covalent radii plus 0.1 Å, and hollows of different stacking aren't told apart. Wavenumbers are with the slab held still, so by the reduced mass the stretch of a bond to one of its atoms is too low, by up to about half where that atom is much the lighter. The layer is held still too, so the stretch of a heavy atom's bond to one of its light atoms can be several times too low. The layer serves as the surface. Its atoms stay near their places in the lowest arrangement found in which all touch the slab, and none of the slab's moves by over about 1.8 Å. Each energy is taken against that layer alone. Whatever the equation names is added to the whole layer. Whether such a layer would form, or last at a process's temperature, isn't tested here. Each reactant and product is at its lowest found, in a cell of its own with the whole layer. But SiCl4* was sought by landing the free molecule, so a lower form may lie behind a barrier. A path may pass through such a form, and the values still count from the given one.", "the_layer_alone_in_rev-vdW-DF2": {"copies_by_their_bonds": {"Si to 1 Pt and 1 Si": 13, "Si to 1 Si": 7, "Si to 1 Pt and 2 Si": 2, "Si to 2 Pt and 1 Si": 2, "no bond to the slab": 1}, "contacts_of_bonding_length_between_copies": {"Si–Si": 39}, "it_rebuilds_the_face": "It moves atoms of the slab by up to about 0.8 Å."}, "search": "The learned potential PET-MAD began 18 scans and 40 guesses with the bonds half made, and refined the lowest. DFT tried 2 of its lowest paths, and a lower one may exist. Moves between sites are taken to be faster than the step.", "known_errors": ["Against 15 barriers of small molecules on Ru, Rh, Ir and NiAl, derived from measurements (three are those of functionals that match molecular beams, one of them RPBE), the mean absolute error was 0.41 eV (46% of the mean size) in rev-vdW-DF2, 0.50 (55%) in r²SCAN+rVV10, 0.35 (39%) in optB88-vdW and 0.16 (18%) in RPBE. On average rev-vdW-DF2 put the 7 from the gas 0.56 eV (77%) too low, the 5 splittings on the surface 0.29 eV (31%) too low and the 3 recombinations 0.28 eV (22%) too high. In rev-vdW-DF2, 29 differences between them of over 0.2 eV (0.87 on average) were 58% off, and 86% had the right sign. So rev-vdW-DF2 missed our pass mark (0.2 eV and 25%, with differences under 50% off and 85% right in sign). RPBE met it. Trends between faces are barely tested. No measured case had a halogen, a precursor or a large ligand, or was on Mo or a silicide.", "That check is of clean faces. Among spectators only two values were checked, water's binding among O on Ru and CO's barrier to burning among O on Rh (with 0.44 of a layer, against the measured 0.5), and the mean absolute error was 0.18 eV (20% of the mean size) in rev-vdW-DF2, 0.33 (37%) in r²SCAN+rVV10, 0.18 (21%) in optB88-vdW and 0.27 (30%) in RPBE. These are too few for a pass.", "A lower arrangement may exist. A fragment that is no step's reactant has seldom had such a start.", "Of 161 random states and tops on covered faces, a search twice as long from another seed found one lower by over 0.1 eV for 29 (18%), by 1.12 eV at most, and only a higher one for 25. It found one for 1 of the 2 that had none.", "In 14 random cases with no spin in the narrower cells, VASP's r²SCAN+rVV10 gave the saddles' heights over their two ends within 0.008 eV of this program's on average (1.0% of their mean size), and 0.04 eV at worst."], "outcome": "The top is a saddle that was converged on DFT's forces, with a negative curvature along its mode. DFT relaxations from its two sides gave the structures before and after it. Those could stop at 0.05 eV/Å, so either may be a shelf and no true minimum.", "top_above_the_reactants_eV": {"covered": {"rev-vdW-DF2": 0.56, "r²SCAN+rVV10": 0.73, "optB88-vdW": 0.58, "RPBE": 0.94, "range": "0.38 eV, 54% of their mean size (0.17 eV without RPBE)"}, "clean": {"rev-vdW-DF2": 0.52, "r²SCAN+rVV10": 0.56, "optB88-vdW": 0.54, "RPBE": 0.79}}, "top_above_the_free_molecule_eV": {"covered": {"rev-vdW-DF2": 0.12, "r²SCAN+rVV10": 0.28, "optB88-vdW": 0.02, "RPBE": 1.19, "range": "1.17 eV, 291% of their mean size (0.26 eV without RPBE)", "signs": "too near zero to tell"}, "clean": {"rev-vdW-DF2": 0.13, "r²SCAN+rVV10": 0.12, "optB88-vdW": 0.04, "RPBE": 1.03}}, "rise_of_the_top_from_the_clean_face_eV": {"rev-vdW-DF2": -0.01, "r²SCAN+rVV10": 0.16, "optB88-vdW": -0.01, "RPBE": 0.16, "range": "0.17 eV, of values near zero (0.17 eV without RPBE)", "signs": "too near zero to tell"}, "rates": {"about": "By transition-state theory, at kT/h over the highest in free energy of the top and the two sides, with no tunnelling, diffusion or count of equivalent paths. Where two fragments meet, a constant is per site, and is to be multiplied by both coverages. The adsorbate's atoms vibrate harmonically on a rigid slab, with imaginary modes and those under 50 cm⁻¹ raised to that, which understates the entropy of what is loosely bound. They leave out the layer's own vibrations and the entropy of its arrangements. The products apart have no energy here, so no rise to them is counted.", "°C": [200, 300, 400], "forward": {"rev-vdW-DF2_zero_point_change_to_the_top_eV": -0.03, "rev-vdW-DF2_prefactor_over_the_top_at_300_°C_per_s": "1.0e+12", "log10_rate_constant_per_s": {"rev-vdW-DF2": [6.3, 7.3, 8.1], "r²SCAN+rVV10": [4.6, 5.9, 6.8], "optB88-vdW": [6.2, 7.2, 8.0], "RPBE": [2.3, 4.0, 5.2], "range": [4.0, 3.3, 2.9], "range_without_RPBE": [1.7, 1.4, 1.3]}}, "from_the_gas": {"about": "Of an ideal gas that is trapped at every collision, and then either leaves or takes this step, on 15 sites a nm².", "collisions_per_site_and_s_at_10_Pa": [6200.0, 5600.0, 5200.0], "log10_chance_per_collision": {"rev-vdW-DF2": [-5.3, -4.9, -4.6], "r²SCAN+rVV10": [-7.0, -6.3, -5.7], "optB88-vdW": [-4.2, -4.0, -3.8], "RPBE": [-16.6, -14.3, -12.5], "range": [12.4, 10.3, 8.7], "range_without_RPBE": [2.8, 2.3, 1.9]}}}, "in_rev-vdW-DF2": {"apart": {"SiCl4*": "no bond to the slab", "Cl*": "Cl to 1 Si"}, "along_the_path": {"before": {"eV_against_the_top_on_the_structures_mesh": -0.54, "parting_Cl1–Si2_Å": 2.04, "bonded": "no bond to the slab"}, "top": {"eV_against_the_top_on_the_structures_mesh": 0.0, "parting_Cl1–Si2_Å": 2.17, "bonded": "Si to 1 Si"}, "after": {"eV_against_the_top_on_the_structures_mesh": -1.1, "parting_Cl1–Si2_Å": 3.63, "bonded": "Cl to 1 Si; Si to 1 Si"}}, "at_the_top": {"bonds_to_the_slab_Å": {"Si2–Si(l)": [2.56]}, "own_bonds_Å": {"Cl1–Si2": 2.17, "Si2–Cl3": 2.1, "Si2–Cl4": 2.19, "Si2–Cl5": 2.09}, "bader_charge_e": -0.46, "bader_charges_e": {"Cl1": -0.7, "Si2": 2.38, "Cl3": -0.73, "Cl4": -0.7, "Cl5": -0.71}, "work_function_eV": {"the_layer_alone": 4.58, "with_it": 5.38}, "wavenumbers_cm-1": "42i 23 28 28 72 90 134 144 188 206 226 285 421 453 496", "structure_Å": "Cl1 0.00 0.00 4.71; Si2 -1.12 1.87 4.76; Cl3 -3.17 1.42 4.65; Cl4 -0.90 4.01 4.39; Cl5 -0.85 2.10 6.82; Si(l) -0.81 1.73 2.22"}}, "notes": ["SiCl4* is taken as it lands from the gas, with no full bond from its Si to the slab. A form with one may be much lower, and may be the one in which it lands on another face.", "In RPBE the reactant lies above the free molecule at this structure, so barriers and rates from that state mean little there."], "doubts": ["Some of these results are doubtful; see the notes after them."], "notes_on_the_results": {"doubts": ["Cl* moves distant atoms of the slab or the layer by up to 0.86 Å, so its energy may include a change of the face itself."]}, "run_times": ["a search for a fragment's layers with the learned potential PET-MAD (124 atoms): 2,722 s on 16 vCPUs (AMD EPYC).", "anneals by molecular dynamics, and relaxations with a learned potential, and not DFT (121 atoms): 119 s on one shared H100.", "relaxations with a learned potential, and not DFT (121 atoms): 1 s on one shared H100.", "rev-vdW-DF2 relaxation of a slab in our DFT code, 4 runs (121 atoms): 138 to 180 s each on 16 vCPUs (AMD EPYC).", "rev-vdW-DF2 single point on a slab in our DFT code, with a search for lower electronic states, 4 runs (121 to 126 atoms): 53 to 506 s each on 16 vCPUs (AMD EPYC, Intel Xeon).", "a search for a fragment's poses with the learned potential PET-MAD (126 atoms): 740 s on 16 vCPUs (AMD EPYC).", "a search for a step's saddles with the learned potential PET-MAD (126 atoms): 2,628 s on 16 vCPUs (AMD EPYC).", "rev-vdW-DF2 search for a saddle and its ends in our DFT code, with the learned potential PET-MAD choosing the steps (126 atoms): 2,048 s on 16 vCPUs (Intel Xeon).", "r²SCAN+rVV10 single point on a slab in our DFT code, with a search for lower electronic states, 2 runs (121 to 126 atoms): 294 to 326 s each on 16 vCPUs (AMD EPYC).", "optB88-vdW single point on a slab in our DFT code, with a search for lower electronic states, 2 runs (121 to 126 atoms): 74 to 115 s each on 16 vCPUs (AMD EPYC, Intel Xeon).", "RPBE single point on a slab in our DFT code, with a search for lower electronic states, 2 runs (121 to 126 atoms): 55 to 65 s each on 16 vCPUs (AMD EPYC).", "rev-vdW-DF2 force constants of an adsorbate by finite differences in our DFT code (126 atoms): 912 s on 16 vCPUs (AMD EPYC)."]}